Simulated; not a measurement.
{"formula": "Ni2VS4", "space_group": "Imma", "property": "orbital make-up of the electronic states", "method": {"name": "r²SCAN, with Löwdin's projections of the states", "program": "our DFT code", "known_error": "In our tests on 61 crystals, our DFT code and VASP agreed within 0.05 eV on a centre and 1 point on a share nine times in ten, but another choice of orbitals often changes a share by 10 to 60% of itself, and typically moves a centre by 0.1 eV, or by 0.3 for an early metal's d and 0.7 for a metal's p."}, "notes": ["Our DFT code projects the states on free atoms' orbitals, made orthogonal by Löwdin's method, and our own script averages over energy, so counts and shares are approximate.", "A shell's centre is the mean energy of the middle 80% of its filled states, over all its element's atoms, and its marks are the means around their 10% and 90% points. Its count includes its share of the bonds, so a formally empty shell has one too.", "Energies are from the Fermi level, and states are counted down to −12 eV, or −17 for V 3d and S 3p. A shell may have gaps between its marks, so its centre is a mean and needn't be a level. Weight in a distant band can pull a mark far out, and the centre too.", "Densities of states are of both spins, and are converged to about 5%, except beside narrow peaks and in dips. Those at the Fermi level are averaged over about 0.1 eV, so beside a steep edge they take in its tail.", "The rest of the states lies in shells that aren't named, such as most elements' outer s, or in no orbital, as between the atoms. Most metals' empty p shells aren't projected on, so their neighbours' counts and shares take in part of that weight.", "The remaining notes are on the crystal's structure and ground state.", "Without a U, r²SCAN can turn an insulating sulfide or selenide with moments into a metal, as r²SCAN did GaV₄S₈ in our tests, though most such metals had no gap in HSE06 either.", "r²SCAN can give a metal moments that are too large, or that the real one lacks, and can choose the wrong order."], "structure": {"cell": {"a": 6.628, "b": 6.942, "c": 9.7}, "sites": [["Ni", "4a", 0, 0, 0], ["Ni", "4e", 0, 0.25, 0.6278], ["V", "4c", 0.25, 0.25, 0.25], ["S", "8h", 0, 0.0068, 0.2417], ["S", "8i", 0.2371, 0.25, 0.0043]], "relaxed_in": "r²SCAN", "starting_structure": "a calculated one from the Alexandria database"}, "values": {"filled_shells": {"Ni 3d": {"electrons_per_atom": 8.6, "centre_eV": -2.49, "lower_mark_eV": -4.7, "upper_mark_eV": -0.9}, "V 3d": {"electrons_per_atom": 3.7, "centre_eV": -2.3, "lower_mark_eV": -6.5, "upper_mark_eV": -0.4}, "S 3p": {"electrons_per_atom": 4.6, "centre_eV": -3.95, "lower_mark_eV": -6.0, "upper_mark_eV": -1.3}}, "states_at_the_fermi_level_per_eV_per_atom": 0.3, "mean_states_per_eV_per_atom_in_ranges_from_the_fermi_level": {"−1.5 to 0 eV": 0.79, "−0.3 to 0 eV": 0.4, "0 to 0.3 eV": 0.33, "0 to 1.5 eV": 0.58}, "shares_at_the_fermi_level_percent": {"S 3p": 34, "Ni 3d": 33, "V 3d": 28, "the rest": 6}, "states_at_the_fermi_level_per_eV_per_atom_of_its_element": {"Ni 3d": 0.35, "V 3d": 0.59, "S 3p": 0.18}}, "ground_state": {"method": "r²SCAN", "program": "our DFT code", "energy_above_hull_meV_per_atom": 19, "magnetic_order": "ferrimagnetic"}, "notes_on_the_results": {"notes": ["Within 1.5 eV of the Fermi level the density of states, per eV and atom and averaged over about 0.1 eV, is highest (1.08) at −1.45 eV. Within 1.5 eV of the Fermi level it is lowest (0.30) at −0.05 eV."]}, "run_times": {"this_property": ["Our DFT code, r²SCAN single point with density of states (14 atoms, 8×8×8 k-mesh, 14×14×14 k-mesh for the density of states, spin-polarised): 2.4 min on 16 vCPUs (AMD EPYC)."]}}